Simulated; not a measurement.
{"formula": "NiPt8", "space_group": "I4/mmm", "property": "band gap", "method": {"name": "HSE06, without phonons or spin–orbit coupling", "program": "dft", "known_error": "In our tests HSE06 closed several narrow gaps, of up to 0.3 eV, and an optical one of 0.75 eV. A zero can also be false where the real crystal has a lower symmetry."}, "notes": ["The remaining notes are on the crystal's structure and ground state.", "r²SCAN can give a metal moments that are too large, or that the real one lacks, and can choose the wrong order."], "caution": "The crystal's structure or ground state is in some doubt; see the notes after the results.", "structure": {"cell": {"a": 8.294, "c": 3.903}, "sites": [["Ni", "2a", 0, 0, 0], ["Pt", "8h", 0.3374, 0.3374, 0], ["Pt", "8i", 0.3289, 0, 0]], "relaxed_in": "r²SCAN", "starting_structure": "a calculated one from the Open Quantum Materials Database"}, "values": {"band_gap_eV": 0.0}, "ground_state": {"method": "r²SCAN", "program": "dft", "energy_above_hull_meV_per_atom": 0, "band_gap_eV": 0.0, "band_gap_with_spin_orbit_eV": 0.0, "magnetic_order": "ferromagnetic", "kind_of_order_is_decided_in_this_method": false}, "notes_on_the_results": {"notes": ["Neither spin has a gap at the Fermi level in HSE06.", "The remaining notes are on the crystal's structure and ground state.", "A distortion to a lower symmetry strains the crystal by up to 0.4%, which is averaged out in the structure that is given.", "Spin–orbit coupling takes the ground state's density of states at the Fermi level from 1.03 to 1.39 per eV per atom. So large a change may come from a sharp peak, and is then unreliable."]}, "run_times": {"this_property": ["HSE06 single point with band energies (9 atoms, 147 k-points, bands at 10 k-points, spin-polarised): 15 min on 16 vCPUs (AMD EPYC).", "HSE06 single point (9 atoms, 147 k-points, spin-polarised): 9.1 min on 16 vCPUs (AMD EPYC).", "Together these used 6.4 vCPU-hours."]}}